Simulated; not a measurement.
{"formula": "MgAl2Se4", "space_group": "I-4", "property": "spin–orbit splittings at the band edges", "method": {"name": "r²SCAN with spin–orbit coupling", "program": "dft", "known_error": "In our tests on 11 semiconductors with no atom heavier than tellurium, r²SCAN's split-off energies were typically 5% under the measured ones (in Carrier and Wei, arXiv:cond-mat/0403409), while its gaps are usually too narrow, and its spin splittings have had only one test against measurement (Sakano et al., arXiv:1205.3005)."}, "notes": ["The bands, and so the gap, were made self-consistent with spin–orbit coupling, with no atom moved.", "Coordinates of k are in the reciprocal axes of the conventional cell.", "The remaining notes are on the crystal's structure and ground state.", "The gap in r²SCAN+rVV10 is typically 20 to 30% too narrow, by our tests."], "structure": {"cell": {"a": 5.733, "c": 10.701}, "sites": [["Mg", "2a", 0, 0, 0], ["Al", "2b", 0, 0, 0.5], ["Al", "2c", 0, 0.5, 0.25], ["Se", "8g", 0.2341, 0.2389, 0.6343]], "relaxed_in": "r²SCAN+rVV10", "starting_structure": "a calculated one from the Alexandria database"}, "values": {"r²SCAN_gap_without_the_coupling_eV": 3.39, "r²SCAN_gap_with_the_coupling_eV": 3.28, "valence_top_at": "near k = (0.04, 0.01, 0.01)", "conduction_bottom_at": "near k = (0, 0, 0.08)", "valence_spin_splitting_meV": 27, "valence_spin_splitting_coefficient_α_eV_Å": 0.23, "conduction_spin_splitting_meV": 0}, "ground_state": {"method": "r²SCAN+rVV10", "program": "dft", "energy_above_hull_meV_per_atom": 0, "magnetic_order": "none"}, "notes_on_the_results": {"notes": ["Without the coupling, neither edge is a threefold level that lies clear of the other bands, so no split-off energy is given.", "Spins at the valence edge: the band's two branches lie 27 meV apart. The edge lies 0.048 Å⁻¹ from Γ, where time reversal makes them meet, and 5.1 meV higher than the band there. Near Γ they part by 2αk, with a linear coefficient α of 0.23 eV Å across [0 0 1] and next to nothing along it. The spins turn the opposite way to k as k goes round the point, in Dresselhaus's pattern. Their component along any one axis makes up at most 50% of their squared length, with each direction of k weighted by its splitting squared. Rashba's pattern makes up 0% of the spins' squared length, with the same weights.", "Spins at the conduction edge: the band's two branches lie within 1 meV of each other. The edge lies 0.049 Å⁻¹ from Γ, where time reversal makes them meet, and 15 meV lower than the band there. That is more than the splitting, so the edge has been moved by something else, and no linear coefficient describes it."]}, "run_times": {"this_property": ["r²SCAN single point, 2 runs (7 atoms): 10 s (4×4×4 k-mesh) and 12 s (245 k-points) on 4 vCPUs (AMD EPYC).", "r²SCAN single point with band energies, 3 runs (7 atoms, 4×4×4 k-mesh): from 10 s (bands at 6 k-points) to 18 s (bands at 62 k-points) on 4 vCPUs (AMD EPYC), summing to 41 s.", "r²SCAN+SOC single point with band energies (7 atoms, 4×4×4 k-mesh, with a search for the band edges over many further k-points): 13 s on 16 vCPUs (AMD EPYC).", "Together these used 7.7 vCPU-minutes."]}}